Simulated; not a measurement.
{"formula": "Ti(TeO3)2", "space_group": "P2_1/c", "property": "Seebeck coefficient against doping and temperature", "of": {"carriers": "electrons"}, "method": {"name": "Boltzmann equation at a constant relaxation time, on HSE06's bands with spin–orbit coupling, as our own script fitted them to its levels and r²SCAN's", "program": "The DFT code and BoltzTraP2 26.3.1", "known_error": "In our only tests with gaps over 1 eV in r²SCAN, on three oxides and TiCoSb, whose gaps reach 2.2 eV, it fell short of all 14 measured coefficients, typically by a third."}, "notes": ["BoltzTraP2 interpolated the bands from 335 k-points that symmetry leaves distinct, and misses further points near the edges by about 3 meV.", "Each mass is that of one parabolic band with as many electrons and the same conductivity or Seebeck coefficient.", "The values without an axis are for grains of all orientations side by side. In so low a symmetry the axes are the conductivity's principal ones, which are found anew at each doping and temperature.", "While one sign of carrier conducts, the coefficient depends on how the relaxation time changes with energy, and not on its length. The second set of values has scattering in proportion to the density of states, which in doped crystals missed measurements by more, nearly always falling short, and sometimes had the wrong sign.", "Doping only moves the Fermi level in the static crystal's bands, which is crude at 10²¹ per cm³. Phonon drag and polarons are left out, and whether the crystal can be so doped or so heated isn't calculated.", "The remaining notes are on the crystal's structure and ground state.", "The gap in r²SCAN is typically 20 to 30% too narrow, by our tests."], "caution": "Some of these results are doubtful; see the notes after them.", "values": {"net_doping_per_cm3": [1e+18, 1e+19, 1e+20, 1e+21], "seebeck_coefficient_microvolt_per_K": {"300 K": [-477, -283, -128, -81], "600 K": [-630, -434, -254, -130], "900 K": [-721, -524, -331, -164]}, "seebeck_coefficient_with_scattering_by_density_of_states_microvolt_per_K": {"300 K": [-411, -219, -55, 30], "600 K": [-518, -321, -133, 6], "900 K": [-598, -400, -206, -39]}, "seebeck_coefficient_by_axis_microvolt_per_K": {"best conducting": {"300 K": [-479, -286, -134, -90], "600 K": [-642, -446, -267, -137], "900 K": [-730, -532, -339, -167]}, "second": {"300 K": [-477, -283, -126, -79], "600 K": [-627, -431, -252, -128], "900 K": [-719, -522, -329, -162]}, "third": {"300 K": [-471, -277, -117, -59], "600 K": [-606, -410, -229, -112], "900 K": [-703, -505, -314, -156]}}, "conductivity_over_relaxation_time_1e18_per_ohm_m_s": {"300 K": [0.032, 0.32, 2.8, 16], "600 K": [0.022, 0.22, 2.0, 13], "900 K": [0.014, 0.14, 1.4, 11]}, "conductivity_over_relaxation_time_by_axis_1e18_per_ohm_m_s": {"best conducting": {"300 K": [0.039, 0.39, 3.5, 23], "600 K": [0.029, 0.28, 2.7, 19], "900 K": [0.02, 0.2, 1.9, 15]}, "second": {"300 K": [0.036, 0.36, 3.2, 17], "600 K": [0.024, 0.24, 2.2, 15], "900 K": [0.016, 0.16, 1.5, 12]}, "third": {"300 K": [0.021, 0.2, 1.8, 7.2], "600 K": [0.013, 0.12, 1.1, 6.1], "900 K": [0.0074, 0.074, 0.7, 4.9]}}, "fermi_level_above_the_conduction_band_bottom_eV": {"300 K": [-0.08, -0.01, 0.08, 0.21], "600 K": [-0.23, -0.11, 0.01, 0.17], "900 K": [-0.44, -0.26, -0.08, 0.12]}, "conductivity_mass_in_electron_masses": {"300 K": [0.88, 0.89, 0.99, 1.8], "600 K": [1.3, 1.3, 1.4, 2.1], "900 K": [2.0, 2.0, 2.1, 2.6]}, "seebeck_mass_in_electron_masses": {"300 K": [0.88, 0.89, 1.1, 2.8], "600 K": [1.4, 1.5, 1.6, 2.5], "900 K": [1.9, 2.0, 2.0, 2.3]}, "highest_power_factor_over_relaxation_time_1e10_W_per_m_K2_s": {"300 K": 11, "600 K": 23, "900 K": 28}, "doping_at_that_power_factor_per_cm3": {"300 K": 1e+21, "600 K": 1e+21, "900 K": 1e+21}, "seebeck_coefficient_at_that_power_factor_microvolt_per_K": {"300 K": -81, "600 K": -132, "900 K": -166}, "with_a_coefficient_of_at_least_100_microvolt_per_K": {"highest_power_factor_over_relaxation_time_1e10_W_per_m_K2_s": {"300 K": 6.4}, "doping_at_that_power_factor_per_cm3": {"300 K": 3e+20}, "seebeck_coefficient_at_that_power_factor_microvolt_per_K": {"300 K": -100}}, "gap_of_these_bands_eV": 4.03}, "structure": {"cell": {"a": 4.878, "b": 8.441, "c": 7.135, "beta": 110.01}, "sites": [["Ti", "2a", 0, 0, 0], ["Te", "4e", 0.3959, 0.1486, 0.6835], ["O", "4e", 0.1092, 0.0655, 0.7733], ["O", "4e", 0.2851, 0.1379, 0.1847], ["O", "4e", 0.2999, 0.668, 0.5708]], "relaxed_in": "r²SCAN", "starting_structure": "a guess, made by putting other elements into another crystal's structure, and relaxing or resizing it with learned potentials"}, "ground_state": {"method": "r²SCAN", "program": "dft", "energy_above_hull_meV_per_atom": 25, "magnetic_order": "none"}, "notes_on_the_results": {"notes": ["The bands are r²SCAN's, corrected by a fit to HSE06's own levels at 49 k-points. Near the edges the fit misses a point that is left out of it by about 8 meV, on average.", "The bands have a gap of 4.03 eV, against a gap of 2.98 eV in r²SCAN with spin–orbit coupling.", "Within 0.3 eV of their bottom, the conduction bands have minima at Γ (one valley), at the zone-boundary point k = (0.5, 0.5, −0.5) (one valley, 0.14 eV higher), at the zone-boundary point k = (0.5, 0.5, 0) (one valley, 0.21 eV higher) and at the zone-boundary point k = (0.5, 0.5, −0.5) (one valley, 0.23 eV higher). Here k is in the reciprocal axes of the conventional cell. Near the valence band's top the fit misses one of HSE06's own levels by 39 meV. Valleys with a barrier of under 15 meV between them count as one.", "The highest power factor is sought among the dopings of 10¹⁷ to 10²¹ per cm³ that give the coefficient the carriers' own sign, and leave the Fermi level within 0.5 eV of the gap. At 300 K it is still rising at one of those limits. At 300 K its coefficient is under 100 μV/K in size, so the carriers' own conduction of heat would leave a poor thermoelectric."]}, "run_times": {"this_property": ["r²SCAN+SOC single point with band energies, 7 runs (18 atoms, 40 k-points): from 11 s (bands at 7 k-points) to 1.9 min (bands at 87 k-points) on 16 vCPUs, summing to 5.0 min.", "Gaussian-process model of a hybrid's correction to the bands, 4 runs: 2 to 3 s each on 4 vCPUs (AMD EPYC), summing to 10 s.", "HSE06+SOC single point with band energies, 3 runs (18 atoms, 12 k-points, light settings): from 89 s (bands at 12 k-points) to 99 s (bands at 18 k-points) on 16 vCPUs (AMD EPYC), summing to 4.6 min.", "BoltzTraP2, band interpolation and Boltzmann transport (18 atoms, 16 bands, 335 irreducible k-points): 6 s on 4 vCPUs (AMD EPYC).", "BoltzTraP2, band interpolation and search for valleys (18 atoms, 16 bands, 335 irreducible k-points): 3 s on 4 vCPUs (AMD EPYC).", "Together these used 2.6 vCPU-hours."]}}